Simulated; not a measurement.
{"formula": "Zr3Mn4Si4", "space_group": "Immm", "property": "magnetic ground state among collinear orders", "method": {"name": "r²SCAN", "program": "dft", "known_error": "On metals of V to Ni other than oxides and halides in our tests, it told rightly whether a magnet has a net moment or is an antiferromagnet in 82 of 96, made strong magnets' net moments 14% too large on average, and gave moments to 13 of 22 that have no magnetic order. Its competing phases and elements may have used any of our builds. Put on one zero, their energies agreed within 0.13 meV per atom in nine of ten, but about one magnetic run in fifty ended in another state."}, "notes": ["The moments are spins alone, and a site's is that within a sphere whose radius is about 0.4 of its atom's shortest bond.", "A label such as Zr1 counts that element's sites, in the structure's order.", "Plain r²SCAN's moments in the antiferromagnetic metals that we tested were about right where the measured ones are large, but 1 to 2 μB too high where those are about 2 μB or less. Plain r²SCAN also gives moments, small or large, to many metals that have no magnetic order."], "caution": "Some of these results are doubtful; see the notes after them.", "values": {"magnetic_order": "antiferromagnetic", "kind_of_order_is_decided_in_this_method": true, "net_moment_μB_per_formula_unit": 0.0, "site_moments_μB": {"Zr1": [0.19, -0.19], "Zr2": [0.17, -0.17], "Mn": [2.97, -2.97], "Si1": [0.03, -0.03]}, "list_of_orders": [{"order": "the ground state's order (spins opposed in none of the Mn–Mn pairs at 2.68 Å, all at 2.80 Å and none at 4.63 Å)", "energy_meV_per_magnetic_atom": -40}, {"order": "spins opposed in none of the Mn–Mn pairs at 2.68 Å, none at 2.80 Å and 1/3 at 4.63 Å", "energy_meV_per_magnetic_atom": -6.1}, {"order": "parallel spins", "energy_meV_per_magnetic_atom": 0}, {"order": "spins opposed in none of the Mn–Mn pairs at 2.68 Å, all at 2.80 Å and 1/3 at 4.63 Å", "energy_meV_per_magnetic_atom": 1.6}, {"order": "spins opposed in all of the Mn–Mn pairs at 2.68 Å, none at 2.80 Å and all at 4.63 Å", "energy_meV_per_magnetic_atom": 37}]}, "structure": {"cell": {"a": 3.866, "b": 6.755, "c": 13.121}, "sites": [["Zr", "2a", 0, 0, 0], ["Zr", "4j", 0.5, 0, 0.3763], ["Mn", "8l", 0, 0.306, 0.326], ["Si", "4h", 0, 0.1876, 0.5], ["Si", "4i", 0, 0, 0.2184]], "relaxed_in": "r²SCAN", "starting_structure": "a calculated one from the Alexandria database"}, "ground_state": {"method": "r²SCAN", "program": "dft", "energy_above_hull_meV_per_atom": 33}, "notes_on_the_results": {"notes": ["By their coarse meshes of k-points, the list's energies can be several meV off.", "Spins are parallel out to 2.62 Å, and opposed in all of the Mn–Mn pairs at 2.88 Å and in none at 3.87 Å. The spins form (001) layers 2.0 to 4.6 Å apart, two up and two down.", "This is the lowest state found from 23 collinear starts. The list's distances and energies, per Mn, are from rougher runs with fewer k-points, on the structure relaxed from parallel spins. With the two compared states relaxed and with the full k-points, this state lies 67 meV per Mn below parallel spins. The list leaves out further states, from +38 up."]}}